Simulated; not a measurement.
{"formula": "CuV2S4", "space_group": "Fd-3m", "property": "relaxed structure and ground state", "method": {"name": "HSEsol", "program": "dft", "in_general": "The crystal is relaxed with density functional theory in a plane-wave PAW code, using HSEsol, a hybrid of PBEsol with a quarter of exact exchange at short range, with spin. DFT starts from a learned potential's guess (PET-MAD or PET-OMat) where that lies near the starting structure, and from the starting structure too where the guess goes far. A few collinear magnetic orders are tried wherever a moment survives, and the relaxation keeps the starting symmetry unless such an order lowers it. All this is at 0 K, for perfectly ordered crystals, without zero-point energy, spin–orbit coupling, a Hubbard U or long-range dispersion forces. Here r²SCAN relaxes each crystal first and searches its magnetic orders. HSEsol then relaxes it again on a coarser k-mesh, and its energy is corrected to the usual mesh by the change that r²SCAN shows between the two. In HSE06, where we tested it, that leaves an error of about 2 meV per atom in an insulator, and up to 20 in a metal. Where both functionals give a crystal no moments and a gap of over 0.15 eV, and r²SCAN shows that the coarser mesh displaces its structure, that is corrected in the same way.", "caveats": ["HSEsol keeps HSE06's screening length, which HSE06's authors chose partly by its agreement with 13 solids' measured band gaps."]}, "notes": ["HSEsol began from r²SCAN's result, and ran on a coarser k-mesh. Its energy is corrected to the usual mesh by the change that r²SCAN shows between the two, which in a metal leaves it uncertain by 5 to 20 meV per atom."], "structure": {"origin_choice": 2, "cell": {"a": 9.803}, "sites": [["Cu", "8a", 0.125, 0.125, 0.125], ["V", "16d", 0.5, 0.5, 0.5], ["S", "32e", 0.2564, 0.2564, 0.2564]], "relaxed_in": "HSEsol", "starting_structure": "a calculated one from the Materials Project", "before_relaxation": {"space_group": "Fd-3m", "origin_choice": 2, "cell": {"a": 9.872}, "sites": [["Cu", "8a", 0.125, 0.125, 0.125], ["V", "16d", 0.5, 0.5, 0.5], ["S", "32e", 0.2561, 0.2561, 0.2561]]}}, "values": {"volume_Å3_per_atom": 16.82, "density_g_per_cm3": 4.14, "formation_energy_eV_per_atom": -1.054, "band_gap_eV": 0.0, "magnetic_order": "ferromagnetic", "net_spin_moment_μB_per_formula_unit": 3.05, "largest_atomic_spin_moment_μB": 1.63}, "notes_on_the_results": {"notes": ["Relaxed CuV₂S₄: space group Fd-3m, 14 atoms in the primitive cell, 16.82 Å³ per atom, 4.14 g/cm³", "Neighbours: Cu has 4 S at 2.23 Å [CuS₄ tetrahedron]. V has 6 S at 2.39 Å [VS₆ octahedron, angles 87 to 93°]. S has 1 Cu at 2.23 Å and 3 V at 2.39 Å. The shortest V–V distance is 3.47 Å.", "Formation energy: −1.054 eV per atom, from fcc Cu (space group Fm-3m), bcc V (space group Im-3m, ferromagnetic in the lowest state that our search found in HSEsol, unlike the real metal) and orthorhombic S₈ (space group Fddd).", "Magnetism: undecided, since HSEsol can't rank its best parallel and opposed orders. The results here are for the one that is ferromagnetic, with a net moment of 3.05 μB per formula unit (μ₀M = 0.302 T). The moments within atomic spheres, whose radii are about 0.4 of each atom's shortest bond and so grow with it, are Cu −0.09; V 1.63 and 1.15; S −0.09 μB. r²SCAN searched the magnetic orders from six collinear starts, and its best with opposed spins was then relaxed in HSEsol too. In HSEsol that lies 8.7 meV per V above parallel spins, give or take 70 on these k-meshes, which is too little to rank them. In r²SCAN itself, the best order with opposed spins lies 12.9 meV per V above parallel spins.", "The d or f electrons can settle in several states. Started from orbitals that a U had ordered, they end 20 meV per atom lower than from the usual start, before HSEsol moves any atom, and that state is given. The U itself isn't in the result.", "This state shifts atoms by up to 0.02 Å, which is averaged out in the structure above. Before that averaging, 3/4 of V has 6 S (2 at 2.39 and 4 at 2.40 Å) and 1/4 has 6 S at 2.37 Å.", "r²SCAN had relaxed the crystal to 17.10 Å³ per atom.", "Band gap (HSEsol): none, so it is a metal."]}, "run_times": {"this_calculation": ["r²SCAN single point, 8 runs (14 atoms): from 6 s (5×5×5 k-mesh, light settings) to 23 s (5×5×5 k-mesh, spin-polarised, light settings) on 4 vCPUs, summing to 99 s.", "r²SCAN single point, 6 runs (spin-polarised): from 10 s (14 atoms, 7×7×7 k-mesh) to 36 s (28 atoms, 64 k-points, light settings) on 16 vCPUs, summing to 2.4 min.", "r²SCAN relaxation, 2 runs (14 atoms, 6×6×6 k-mesh, spin-polarised, 5 steps): 16 to 28 s each on 16 vCPUs.", "r²SCAN+U single point (14 atoms, 4×4×4 k-mesh, spin-polarised): 33 s on 4 vCPUs (Intel Xeon).", "r²SCAN+U search for the lowest filling of the orbitals, 2 runs (14 atoms, 16 k-points, spin-polarised, light settings): 33 s to 2.9 min each on 4 vCPUs (Intel Xeon).", "r²SCAN+U single point, 15 runs (14 atoms): from 12 s (5×5×5 k-mesh, light settings) to 2.9 min (7×7×7 k-mesh, spin-polarised) on 4 vCPUs (Intel Xeon), summing to 15 min.", "r²SCAN+U single point, 4 runs (28 atoms, spin-polarised): from 35 s (64 k-points, light settings) to 8.6 min (216 k-points) on 16 vCPUs (AMD EPYC), summing to 15 min.", "HSEsol single point, 4 runs (14 atoms, 4×4×4 k-mesh, spin-polarised): 1.7 to 23 min each on 16 vCPUs, summing to 49 min.", "PBEsol+U single point (14 atoms, 16 k-points, spin-polarised): 12 s on 4 vCPUs (Intel Xeon).", "PBEsol+U search for the lowest filling of the orbitals, 2 runs (14 atoms, 16 k-points, spin-polarised, light settings): 2.3 to 8.2 min each on 4 vCPUs (Intel Xeon).", "PBEsol+U single point, 9 runs (14 atoms, 16 k-points, spin-polarised): 10 to 26 s each on 4 vCPUs (Intel Xeon), summing to 2.4 min.", "HSEsol relaxation, 2 runs (14 atoms, 4×4×4 k-mesh, spin-polarised): 21 min (4 steps) and 31 min (5 steps) on 16 vCPUs (AMD EPYC).", "Together these used 34 vCPU-hours."]}}